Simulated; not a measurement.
{"title": "On fluorinated β-Ga₂O₃(010), with 11.6 F per nm², GaCl₃ hands one Cl to one Ga atom, and leaves with one of the surface's halogen atoms", "sort": "barrier of a ligand exchange", "process": "A model of a step in thermal atomic layer etching. Materials and reagents are varied systematically, so this pair needn't be a known or workable etch.", "equation": "F* + GaCl₃ → Cl* + GaFCl₂", "notation": "A star marks what is bound to the surface. Each gas is the one written molecule, though some would condense or form dimers, as those of Al and Ga do strongly.", "surface": "fluorinated β-Ga₂O₃(010), with 11.6 F per nm². The reacting atom is one of the top Ga atoms, chosen for its bonds to F. It starts with 3 F and 2 O as neighbours, of which no F is terminal. Only paths that hand the ligand to that atom were searched.", "series": [{"series": "On fluorides and fluorinated surfaces, GaCl₃ hands one Cl to a metal atom, and leaves with one of the surface's halogen atoms", "what_changes": "the surface", "here": "fluorinated β-Ga₂O₃(010), with 11.6 F per nm²"}, {"series": "On fluorinated β-Ga₂O₃(010), with 11.6 F per nm², a reagent hands one Cl to one Ga atom, and leaves with one of the surface's halogen atoms", "what_changes": "the reagent", "here": "GaCl₃"}, {"series": "On fluorinated β-Ga₂O₃(010), with 11.6 F per nm², MCl₃ hands one Cl to one Ga atom, and leaves with one of the surface's halogen atoms", "what_changes": "the central atom M", "here": "Ga"}, {"series": "On fluorinated β-Ga₂O₃(010), with 11.6 F per nm², GaL₃ hands one L to one Ga atom, and leaves with one of the surface's halogen atoms", "what_changes": "the ligand L", "here": "Cl"}], "method": {"slab": "The slab was cut from the bulk crystal, with 6 planes, of which the lowest 2 are held. Some of the top layer's O were each exchanged for two F, at places that were sought with the learned potential PET-MAD and ranked in r²SCAN+rVV10. Its back has the same ending, which is held too. For this record DFT relaxed all but the 48 held atoms of the slab's 136 (Ga₄₈O₅₆F₃₂), in a periodic cell of 11.59 by 12.21 Å at 104° (1.37 nm²) that is 27.5 Å high.", "dft": "Plane-wave PAW DFT, with a cutoff of 570 eV (around which the plane waves fade out), the Γ point alone, Gaussian smearing of 0.02 eV and a dipole correction. Each gas is one molecule in a box, at the same cutoff. Structures were converged on r²SCAN+rVV10's own forces, to 0.03 eV/Å unless a doubt says otherwise, by our optimiser, in which a learned potential only chooses the next point. Each energy is then a single point with a search for lower electronic states, magnetic ones included. The values in HSE06-D3(BJ), rev-vdW-DF2, RPBE and ωB97M-V are such single points on r²SCAN+rVV10's structures, and not those methods' own minima or saddles. RPBE has no dispersion term, so can put a state that dispersion binds, as it does a large adsorbed molecule, far too high.", "search": "Paths were searched with the potential PET-MAD (PET-MAD-S 1.6, learned from r²SCAN without spin), with D3(BJ) added. From 48 choices of reacting atoms it relaxed 203 poses with the bonds half made, tried to climb from 41 of them to saddles, and drove the bonds from 20 other starts, and found 27 paths, repeats included. The choices were of these sorts: Ga goes to a terminal F that isn't bonded to that Ga atom; Ga goes to a bridging F of the same Ga atom; Ga goes to a bridging F that isn't bonded to that Ga atom. 7 of the lowest paths were then tried in DFT. The record gives one that runs downhill from the gas if there is one, and otherwise the lowest, preferring those without side reactions. Each saddle has a negative curvature in DFT, and was followed down on both sides. A lower path, or another reaction altogether, may exist. Any barrier between the gas and the path's start wasn't searched for in DFT. Where a path's products lie above its saddle, it was ranked mostly by their energy in the potential. The potential also searched for deeper bound states, from about 30 starts in which the ligand had already passed.", "zero_point_terms": "They are harmonic, from the vibrations of 15 atoms at and around the reacting bonds, with all the others held.", "warnings": "The optimiser's points go through the program's interface for dynamics, which can warn of a trajectory's energy whenever the search jumps to an unrelated structure. A real change of electronic state at a given structure shows against its single point, and is then listed as a doubt."}, "known_errors": ["This sort missed our check against the temperatures at which chlorosilanes begin to exchange Cl for F on fluoride powders, which tests only an order. Over 14 cases, the path's highest point over the free reagent in r²SCAN+rVV10 put 16 of 22 like pairs (73%) in the measured order, where the mark was 75% and chance gives 50%. No other reagent or sort of surface was tested. Si(CH₃)₄, which doesn't react, lay above SiCl₄ on 5 of the 5 fluorides that have both values, where the mark was 5 of 6. No single step's measured barrier was found.", "A search with twice the effort and another seed led DFT to a highest saddle or a product over 0.1 eV lower in 8 of 28 repeated cases (by up to 1.19 eV), and to another sort of outcome in 3. On bare oxides alone, it found a lower one in 4 of 7. A finer k-mesh changed 14 cases' energies by 0.003 eV on average (0.4% of their mean size), and by at most 0.01.", "Molecules and crystals passed our check of the changes between like cases, against measured or tabulated enthalpies, which include the vibrations that these energies lack. r²SCAN+rVV10's mean errors, with their shares of the enthalpies' mean size, were 0.17 eV (5%) for 19 sublimations of halides, 0.10 eV (9%) for 13 gaseous dimers and adducts, 0.31 eV (33%) for 9 gas reactions that each exchange two to four F for Cl (half of it from InF₃ alone) and 0.33 eV (35%) for 4 reactions that form gaseous acetylacetonates. In the first two groups its values mostly lie above the enthalpies. On r²SCAN+rVV10's structures the four shares were 4, 8, 50 and 52% in HSE06-D3(BJ); 11, 10, 39 and 46% in rev-vdW-DF2; 43, 42, 41 and 53% in RPBE; 4, 5, 35 and 24% in ωB97M-V.", "Energies are electronic ones, extrapolated to no smearing, with no zero-point, thermal or entropy terms and no spin–orbit coupling. They hold for this slab and coverage, and the slab's size wasn't varied for this case."], "reacting_bonds": {"site_and_mechanism": "Ga goes to a terminal F that isn't bonded to that Ga atom", "bonds_to_form": ["Cl140–Ga125", "Ga137–F134"], "bonds_to_break": ["Ga137–Cl140"], "bonds_free_to_break_or_stay": ["F134–Ga118"]}, "outcome": "One saddle was found on the path. This path's largest rise is from the adsorbed complex to the products apart. Off this path, a larger rise is the leaving molecule's desorption (with any later settling of the surface), after the exchange, from the most strongly bound state that a separate search found.", "values": [{"quantity": "barrier", "definition": "The energy of the saddle less that of the adsorbed complex. The path itself starts 0.09 eV above the latter, and no barrier between those two was calculated.", "eV": {"r²SCAN+rVV10": 0.76, "HSE06-D3(BJ)": 0.8, "rev-vdW-DF2": 0.75, "RPBE": 0.81, "ωB97M-V": 0.71}, "agreement": "The slab's 4 methods with dispersion span 0.09 eV, or 12% of r²SCAN+rVV10's value.", "zero_point_term_to_add_eV": {"r²SCAN+rVV10": -0.02}}, {"quantity": "saddle's energy from the gas", "definition": "The energy of the saddle less that of the reactants apart. It's negative where the saddle lies below the gas's level.", "eV": {"r²SCAN+rVV10": -1.24, "HSE06-D3(BJ)": -1.09, "rev-vdW-DF2": -0.82, "RPBE": 0.34, "ωB97M-V": -1.2}, "agreement": "The slab's 4 methods with dispersion agree on the sign, and span 0.42 eV, or 34% of r²SCAN+rVV10's value. RPBE, without dispersion, has the opposite sign to r²SCAN+rVV10.", "zero_point_term_to_add_eV": {"r²SCAN+rVV10": 0.02}}, {"quantity": "reverse barrier", "definition": "The energy of the saddle less that of the path's end.", "eV": {"r²SCAN+rVV10": 0.3, "HSE06-D3(BJ)": 0.37, "rev-vdW-DF2": 0.3, "RPBE": 0.47, "ωB97M-V": 0.29}, "agreement": "The slab's 4 methods with dispersion span 0.08 eV, or 27% of r²SCAN+rVV10's value.", "zero_point_term_to_add_eV": {"r²SCAN+rVV10": -0.01}}, {"quantity": "largest rise", "definition": "Each method's own largest rise from one state to a later one, between the reactants and the products, among the path's states that it calculated. In r²SCAN+rVV10 it's from the adsorbed complex to the products apart.", "eV": {"r²SCAN+rVV10": 2.02, "HSE06-D3(BJ)": 1.86, "rev-vdW-DF2": 1.58, "RPBE": 0.81, "ωB97M-V": 1.9}, "agreement": "The slab's 4 methods with dispersion span 0.44 eV, or 22% of r²SCAN+rVV10's value.", "zero_point_term_to_add_eV": {"r²SCAN+rVV10": -0.04}}, {"quantity": "adsorption energy", "definition": "The energy of the adsorbed complex less that of the reactants apart. It's negative where the gas binds. That state is a chemically bound adduct, with Ga137–F134 formed. Only places near the reacting sites were searched.", "eV": {"r²SCAN+rVV10": -2.0, "HSE06-D3(BJ)": -1.88, "rev-vdW-DF2": -1.57, "RPBE": -0.47, "ωB97M-V": -1.91}, "agreement": "The slab's 4 methods with dispersion agree on the sign, and span 0.43 eV, or 21% of r²SCAN+rVV10's value. RPBE, without dispersion, has the same sign as r²SCAN+rVV10.", "zero_point_term_to_add_eV": {"r²SCAN+rVV10": 0.04}}, {"quantity": "reaction energy", "definition": "The energy of the products apart less that of the reactants apart. It's negative where the step releases energy. The surface after was relaxed from this path's end, and may not be in its lowest form.", "eV": {"r²SCAN+rVV10": 0.02, "HSE06-D3(BJ)": -0.02, "rev-vdW-DF2": 0.01, "RPBE": 0.12, "ωB97M-V": -0.01}, "agreement": "The slab's 4 methods with dispersion lie on both sides of zero, and span 0.04 eV.", "zero_point_term_to_add_eV": {"r²SCAN+rVV10": 0.0}}, {"quantity": "reaction energy before anything leaves", "definition": "The energy of the path's end less that of the reactants apart.", "eV": {"r²SCAN+rVV10": -1.54, "HSE06-D3(BJ)": -1.46, "rev-vdW-DF2": -1.13, "RPBE": -0.12, "ωB97M-V": -1.49}, "agreement": "The slab's 4 methods with dispersion agree on the sign, and span 0.41 eV, or 27% of r²SCAN+rVV10's value. RPBE, without dispersion, has the same sign as r²SCAN+rVV10.", "zero_point_term_to_add_eV": {"r²SCAN+rVV10": 0.03}}, {"quantity": "desorption energy of what leaves", "definition": "The energy of the products apart less that of the path's end. It includes the surface's relaxation afterwards, and no barrier to it was searched for.", "eV": {"r²SCAN+rVV10": 1.56, "HSE06-D3(BJ)": 1.44, "rev-vdW-DF2": 1.13, "RPBE": 0.24, "ωB97M-V": 1.48}, "agreement": "The slab's 4 methods with dispersion agree on the sign, and span 0.43 eV, or 28% of r²SCAN+rVV10's value. RPBE, without dispersion, has the same sign as r²SCAN+rVV10.", "zero_point_term_to_add_eV": {"r²SCAN+rVV10": -0.03}}, {"quantity": "reaction energy once the surface has settled", "definition": "The same equation's energy, with the surface after in the lowest form that a separate search found for the ligand on that atom. It was relaxed by DFT, at a cutoff of 570 eV throughout, and no path to it was calculated. This record's doubts don't cover that form.", "eV": {"r²SCAN+rVV10": -0.04, "rev-vdW-DF2": -0.04, "RPBE": 0.11, "HSE06-D3(BJ)": -0.1, "ωB97M-V": -0.02}, "agreement": "The slab's 4 methods with dispersion agree on the sign, and span 0.08 eV. RPBE, without dispersion, has the opposite sign to r²SCAN+rVV10."}, {"quantity": "energy of the deepest bound state that a separate search found", "definition": "From the reactants apart. The potential proposed it, and DFT relaxed it. The way into it wasn't calculated. In it the exchange is done, and the molecule that is to leave is still adsorbed. It has the bonds Ga125–Cl140 2.21, Ga126–F129 1.95, Ga126–Cl140 2.57, F129–Ga137 1.85, F133–Ga137 1.88, Ga137–Cl138 2.12 and Ga137–Cl139 2.09 Å.", "eV": {"r²SCAN+rVV10": -2.22, "HSE06-D3(BJ)": -2.11, "rev-vdW-DF2": -1.7, "RPBE": -0.51, "ωB97M-V": -2.15}, "agreement": "The slab's 4 methods with dispersion agree on the sign, and span 0.52 eV, or 23% of r²SCAN+rVV10's value. RPBE, without dispersion, has the same sign as r²SCAN+rVV10."}, {"quantity": "rise from that state", "definition": "The energy of the leaving gas and the surface that this state leaves (which is lower than the surface after the step), less that state's. It is the leaving molecule's desorption (with any later settling of the surface), after the exchange, from the most strongly bound state that a separate search found. It matters only if the molecule reaches that state. The other values count from the path's own states.", "eV": {"r²SCAN+rVV10": 2.18, "HSE06-D3(BJ)": 2.01, "rev-vdW-DF2": 1.65, "RPBE": 0.62, "ωB97M-V": 2.13}, "agreement": "The slab's 4 methods with dispersion span 0.53 eV, or 24% of r²SCAN+rVV10's value."}], "rate_constants": {"about": "log₁₀ of rates in s⁻¹ over one saddle at one site, by harmonic transition-state theory. Each takes its method's energies, and r²SCAN+rVV10's quantum vibrations of the atoms that the zero-point terms cover, with those under 50 cm⁻¹ raised to that. The spread is that of the methods with dispersion. It isn't the whole error, since tunnelling, other paths, anharmonic motion and the other atoms' entropy are left out. None is given where a barrier is too low for the theory, or from a molecule that the method binds by under 3kT. They haven't been checked against measurements, and aren't rates of growth or etching.", "tables": [{"of": "From the adsorbed complex over the saddle. The molecule can desorb instead, so this doesn't rank gases by how readily they react. The products lie above this saddle, so the whole step can be far slower.", "rates": [{"celsius": 150, "log10_per_second": {"r²SCAN+rVV10": 4.0, "HSE06-D3(BJ)": 3.6, "rev-vdW-DF2": 4.2, "RPBE": 3.4, "ωB97M-V": 4.6}, "spread_in_decades": 1.0}, {"celsius": 250, "log10_per_second": {"r²SCAN+rVV10": 5.7, "HSE06-D3(BJ)": 5.4, "rev-vdW-DF2": 5.9, "RPBE": 5.3, "ωB97M-V": 6.2}, "spread_in_decades": 0.8}, {"celsius": 350, "log10_per_second": {"r²SCAN+rVV10": 6.9, "HSE06-D3(BJ)": 6.7, "rev-vdW-DF2": 7.0, "RPBE": 6.5, "ωB97M-V": 7.3}, "spread_in_decades": 0.6}]}, {"of": "Backwards from the path's end over the saddle. The molecule can desorb instead, so this doesn't rank gases by how readily they react.", "rates": [{"celsius": 150, "log10_per_second": {"r²SCAN+rVV10": 9.0, "HSE06-D3(BJ)": 8.1, "rev-vdW-DF2": 8.9, "RPBE": 7.0, "ωB97M-V": 9.0}, "spread_in_decades": 0.9}, {"celsius": 250, "log10_per_second": {"r²SCAN+rVV10": 9.6, "HSE06-D3(BJ)": 9.0, "rev-vdW-DF2": 9.6, "RPBE": 8.0, "ωB97M-V": 9.7}, "spread_in_decades": 0.7}, {"celsius": 350, "log10_per_second": {"r²SCAN+rVV10": 10.1, "HSE06-D3(BJ)": 9.5, "rev-vdW-DF2": 10.1, "RPBE": 8.8, "ωB97M-V": 10.2}, "spread_in_decades": 0.7}]}]}, "notes": ["Once the gas had left, the ligand moved to another atom, from Ga125 to Ga118.", "The potential also found a route to the products apart with no saddle, whose top it puts at +0.0 eV, so the gas may be able to leave without crossing this one.", "The bond Ga137–F134 is already made at the path's start, so the reagent is chemically bound there, and any barrier to that bond's forming is unknown."], "states": {"about": "All of these are r²SCAN+rVV10's, unless a key names another method. An atom's number is its place in the cell, and a bonded neighbour is any atom within about 1.3 times the sum of the covalent radii, which at a saddle can be a mere contact. Energies count from the surface before the step, with any arriving gas far away. An imaginary wavenumber is from DFT's curvature along a direction that the optimiser's model gave, so its size is a lower limit. A slab's gap and edges are those of the whole thin slab at its k-points, surface states and underside included, so they aren't the material's own. Where a molecule has no bound empty level, its LUMO is a state of its box. The dipole is the whole cell's, and is positive where its positive end is on top.", "in_order": [{"state": "the surface before the step", "is": "a minimum", "lengths_Å": {"F134–Ga118": 1.74}, "bonded_neighbours_Å": {"Ga118": "F134 1.74, F122 1.99, O90 1.87, O116 1.87, O106 2.05", "Ga125": "O102 1.85, O116 1.87, F109 1.93, F131 1.94, F129 1.98", "F134": "Ga118 1.74"}, "bader_charges_e": {"Ga118": 2.07, "Ga125": 2.11, "F134": -0.72}, "gap_eV": {"r²SCAN+rVV10": 3.34, "HSE06-D3(BJ)": 4.58}, "band_edges_from_the_vacuum_eV": {"r²SCAN+rVV10": {"highest_filled": -8.92, "lowest_empty": -5.59}, "HSE06-D3(BJ)": {"highest_filled": -9.83, "lowest_empty": -5.24}}, "dipole_e_Å": 0.0}, {"state": "the arriving gas", "is": "a molecule of GaCl₃", "lengths_Å": {"Ga137–Cl140": 2.1}, "bonded_neighbours_Å": {"Ga137": "Cl140 2.10, Cl139 2.10, Cl138 2.10", "Cl140": "Ga137 2.10"}, "bader_charges_e": {"Ga137": 1.61, "Cl140": -0.54}, "homo_lumo_gap_eV": {"r²SCAN+rVV10": 5.66, "HSE06-D3(BJ)": 6.6}}, {"state": "the adsorbed complex", "is": "a minimum off the path, the lowest that was found with the gas whole, which may lie at another site", "energy_eV": -2.0, "lengths_Å": {"Ga137–Cl140": 2.09, "Ga137–F134": 1.87, "Cl139–Ga125": 2.5}, "bonded_neighbours_Å": {"Ga125": "O116 1.89, O102 1.90, F109 1.95, F131 1.99, F129 2.07, Cl139 2.50", "F134": "Ga137 1.87, Ga118 1.94", "Ga137": "F134 1.87, Cl140 2.09, Cl139 2.20, Cl138 2.21", "Cl139": "Ga137 2.20, Ga125 2.50", "Cl140": "Ga137 2.09"}, "bader_charges_e": {"Ga125": 2.08, "F134": -0.75, "Ga137": 1.75, "Cl139": -0.54, "Cl140": -0.52, "sum over the atoms from the gas": 0.16}, "gap_eV": {"r²SCAN+rVV10": 3.36, "HSE06-D3(BJ)": 4.6}, "dipole_e_Å": 0.35, "other_bonds_since_the_reactants": "Ga118–Cl138 and Ga125–Cl139 formed"}, {"state": "the path's start", "is": "a minimum", "energy_eV": -1.91, "lengths_Å": {"Cl140–Ga125": 2.42, "Ga137–F134": 1.89, "Ga137–Cl140": 2.23, "F134–Ga118": 1.87}, "other_bonds_since_the_reactants": "Ga119–Cl138 formed"}, {"state": "the saddle", "is": "a saddle", "energy_eV": -1.24, "lengths_Å": {"Cl140–Ga125": 2.25, "Ga137–F134": 1.83, "Ga137–Cl140": 2.93, "F134–Ga118": 1.87}, "angles_deg": {"Ga137–Cl140–Ga125": 117, "Cl140–Ga137–F134": 71, "Ga118–F134–Ga137": 170}, "imaginary_wavenumber_per_cm": 116, "bonded_neighbours_Å": {"Ga118": "O116 1.82, O90 1.84, O106 1.95, F134 1.87, F122 1.95", "Ga125": "O116 1.94, O102 1.97, F109 1.99, F131 2.00, F129 2.20, Cl140 2.25", "F134": "Ga137 1.83, Ga118 1.87", "Ga137": "F134 1.83, Cl139 2.08, Cl138 2.10", "Cl140": "Ga125 2.25"}, "bader_charges_e": {"Ga118": 2.07, "Ga125": 2.03, "F134": -0.76, "Ga137": 1.8, "Cl140": -0.59}, "gap_eV": {"r²SCAN+rVV10": 2.89, "HSE06-D3(BJ)": 3.91}, "dipole_e_Å": 0.17}, {"state": "the path's end", "is": "a minimum", "energy_eV": -1.54, "lengths_Å": {"Cl140–Ga125": 2.16, "Ga137–F134": 1.89, "Ga137–Cl140": 4.0, "F134–Ga118": 1.87}, "bonded_neighbours_Å": {"Ga118": "O116 1.82, O90 1.85, O106 1.98, F134 1.87, F122 1.97", "Ga125": "O116 1.94, O102 1.97, F131 2.03, F109 2.03, F129 2.32, Cl140 2.16", "F134": "Ga118 1.87, Ga137 1.89", "Ga137": "F134 1.89, F133 1.95, Cl139 2.09, Cl138 2.10", "Cl140": "Ga125 2.16"}, "bader_charges_e": {"Ga118": 2.07, "Ga125": 1.99, "F134": -0.76, "Ga137": 1.84, "Cl140": -0.56}, "gap_eV": {"r²SCAN+rVV10": 2.31, "HSE06-D3(BJ)": 3.31}, "dipole_e_Å": -0.02, "other_bonds_since_the_reactants": "F133–Ga137 formed"}, {"state": "the surface after the step", "is": "a minimum", "lengths_Å": {"Cl140–Ga125": 3.57}, "bonded_neighbours_Å": {"Ga118": "O90 1.87, O116 1.87, O106 2.05, F122 2.01, Cl140 2.14", "Ga125": "O102 1.85, O116 1.87, F109 1.93, F131 1.94, F129 1.98", "Cl140": "Ga118 2.14"}, "bader_charges_e": {"Ga118": 1.94, "Ga125": 2.1, "Cl140": -0.56}, "gap_eV": {"r²SCAN+rVV10": 3.01, "HSE06-D3(BJ)": 4.04}, "band_edges_from_the_vacuum_eV": {"r²SCAN+rVV10": {"highest_filled": -8.52, "lowest_empty": -5.51}, "HSE06-D3(BJ)": {"highest_filled": -9.19, "lowest_empty": -5.16}}, "dipole_e_Å": 0.05, "other_bonds_since_the_reactants": "Ga118–Cl140 formed"}, {"state": "the leaving gas", "is": "a molecule of GaCl₂F", "lengths_Å": {"Ga137–F134": 1.73}, "bonded_neighbours_Å": {"F134": "Ga137 1.73", "Ga137": "F134 1.73, Cl139 2.09, Cl138 2.09"}, "bader_charges_e": {"F134": -0.7, "Ga137": 1.76}, "homo_lumo_gap_eV": {"r²SCAN+rVV10": 5.87, "HSE06-D3(BJ)": 6.82}}]}, "structures": {"about": "Positions in Å of the reacting groups and the atoms that hold them, with the vacuum along +z. The minima and saddles are r²SCAN+rVV10's. The slab is periodic in its plane, so two bonded atoms may be printed a cell apart.", "the path's start": "O90 4.23 4.11 13.33; O102 4.33 0.05 13.75; O106 1.60 3.92 13.50; F109 5.71 2.15 14.83; O116 2.85 2.18 14.92; Ga118 3.09 3.99 14.77; Ga119 8.94 3.95 14.93; F122 2.77 5.90 14.86; Ga125 4.26 0.98 15.41; F129 5.94 -0.10 16.09; F131 2.79 -0.02 16.26; F133 4.81 7.67 16.45; F134 4.07 4.37 16.31; Ga137 5.20 3.84 17.73; Cl138 7.24 4.09 17.14; Cl139 4.54 4.83 19.46; Cl140 4.50 1.73 17.70", "the saddle": "O90 4.21 4.12 13.31; O102 4.34 0.10 13.82; O106 1.58 3.94 13.45; F109 5.77 2.20 14.76; O116 2.82 2.23 14.91; Ga118 3.05 4.02 14.73; Ga119 8.99 3.94 14.90; F122 2.69 5.94 14.82; Ga125 4.28 1.10 15.51; F129 6.03 -0.10 16.13; F131 2.78 0.03 16.29; F133 5.22 7.20 16.57; F134 4.07 4.57 16.20; Ga137 5.28 4.91 17.52; Cl138 7.33 4.50 17.24; Cl139 4.31 5.51 19.25; Cl140 4.62 2.06 17.52", "the path's end": "O90 4.22 4.13 13.34; O102 4.33 0.08 13.83; O106 1.60 3.96 13.48; F109 5.76 2.15 14.77; O116 2.81 2.21 14.91; Ga118 3.08 4.01 14.79; Ga119 8.96 3.94 14.89; F122 2.75 5.95 14.86; Ga125 4.23 1.06 15.54; F129 6.08 -0.20 16.18; F131 2.68 -0.01 16.29; F133 4.75 7.43 16.41; F134 4.12 4.49 16.27; Ga137 4.70 5.81 17.49; Cl138 6.72 5.41 17.87; Cl139 3.05 6.17 18.72; Cl140 4.57 1.81 17.54", "the deeper bound state": "O90 4.20 4.13 13.36; O102 4.28 0.03 13.67; O106 1.60 3.95 13.51; F109 5.65 2.20 14.70; O116 2.79 2.17 14.87; Ga118 3.11 4.00 14.87; F122 2.79 5.96 14.86; Ga125 4.13 0.98 15.28; Ga126 7.41 -1.01 15.41; F129 7.24 -1.94 17.11; F131 2.66 0.05 16.28; F133 7.66 -4.39 16.38; F134 3.87 4.18 16.44; Ga137 6.60 -3.57 17.70; Cl138 4.56 -3.89 17.23; Cl139 7.41 -3.99 19.59; Cl140 5.62 0.27 16.74"}, "run_times": ["search for a molecule's low forms with the learned potential OrbMol-v2, 2 runs (4 atoms): 10 to 20 s each on 8 vCPUs (AMD EPYC, Intel Xeon).", "search for the step's paths with the learned potential PET-MAD and D3(BJ) (140 atoms): 3,172 s on 16 vCPUs (AMD EPYC).", "r²SCAN+rVV10 relaxation, with the learned potential PET-MAD choosing the steps, 12 runs (136 to 140 atoms): 41 to 1,636 s each on 16 vCPUs (AMD EPYC, Intel Xeon).", "r²SCAN+rVV10 single point, with a search for lower electronic states, 15 runs (136 to 140 atoms): 69 to 242 s each on 16 vCPUs (AMD EPYC, Intel Xeon, Intel Xeon 6975P-C).", "r²SCAN+rVV10 relaxation of a molecule in the DFT code, with the learned potential PET-MAD choosing the steps, 3 runs (4 atoms): 34 to 40 s each on 8 vCPUs (AMD EPYC, Intel Xeon).", "r²SCAN+rVV10 single point of a molecule in the DFT code, with a search for lower electronic states, 5 runs (4 atoms): 28 to 90 s each on 8 vCPUs (AMD EPYC, Intel Xeon).", "r²SCAN+rVV10 search for saddles and their ends in the DFT code, with the learned potential PET-MAD choosing the steps (140 atoms): 1,786 s on 16 vCPUs (AMD EPYC).", "rev-vdW-DF2 single point of a molecule in the DFT code, with a search for lower electronic states, 4 runs (4 atoms): 19 to 36 s each on 8 vCPUs (AMD EPYC, Intel Xeon).", "RPBE single point of a molecule in the DFT code, with a search for lower electronic states, 4 runs (4 atoms): 12 to 32 s each on 8 vCPUs (AMD EPYC, Intel Xeon).", "HSE06-D3(BJ) single point of a molecule in the DFT code, with a search for lower electronic states, 4 runs (4 atoms): 27 to 53 s each on 8 vCPUs (AMD EPYC, Intel Xeon).", "ωB97M-V single point of a molecule in the DFT code, with a search for lower electronic states, 4 runs (4 atoms): 53 to 105 s each on 8 vCPUs (AMD EPYC, Intel Xeon).", "rev-vdW-DF2 single point, with a search for lower electronic states, 5 runs (136 to 140 atoms): 44 to 89 s each on 16 vCPUs (AMD EPYC).", "RPBE single point, with a search for lower electronic states, 5 runs (136 to 140 atoms): 32 to 56 s each on 16 vCPUs (AMD EPYC).", "HSE06-D3(BJ) single point, with a search for lower electronic states, 2 runs (136 atoms): 14 to 18 s each on one H200.", "ωB97M-V single point, with a search for lower electronic states, 4 runs (136 to 140 atoms): 35 to 41 s each on one H100.", "rev-vdW-DF2 single points on 4 structures in the DFT code, with a search for lower electronic states (140 atoms): 870 s on 16 vCPUs (AMD EPYC).", "RPBE single points on 4 structures in the DFT code, with a search for lower electronic states (140 atoms): 448 s on 16 vCPUs (Intel Xeon).", "HSE06-D3(BJ) single points on 4 structures in the DFT code, with a search for lower electronic states (140 atoms): 2,805 s on 16 vCPUs (AMD EPYC 9755).", "ωB97M-V single points on 4 structures in the DFT code, with a search for lower electronic states (140 atoms): 5,982 s on 16 vCPUs (Intel Xeon).", "r²SCAN+rVV10 force constants by finite differences in the DFT code, 5 runs (136 to 140 atoms): 783 to 2,014 s each on 16 vCPUs (AMD EPYC, Intel Xeon).", "r²SCAN+rVV10 force constants by finite differences in the DFT code, 2 runs (4 atoms): 115 to 175 s each on 8 vCPUs (AMD EPYC, Intel Xeon).", "search for bound states with the learned potential PET-MAD and D3(BJ) (140 atoms): 356 s on 16 vCPUs (AMD EPYC).", "HSE06-D3(BJ) single point, with a search for lower electronic states, 3 runs (136 to 140 atoms): 16 to 22 s each on one H100.", "ωB97M-V single point, with a search for lower electronic states (136 atoms): 46 s on one H200.", "search for low forms with the learned potential PET-MAD and D3(BJ) (136 atoms): 863 s on 16 vCPUs (Intel Xeon).", "r²SCAN+rVV10 relaxation of a molecule in the DFT code, with the learned potential OrbMol-v2 choosing the steps, 2 runs (4 atoms): 14 to 19 s each on 16 vCPUs (AMD EPYC)."]}